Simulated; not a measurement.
{"formula": "CsTl3Br4", "space_group": "Cmmm", "property": "relaxed structure and formation energy", "method": {"name": "r²SCAN+rVV10", "program": "our DFT code"}, "notes": ["A learned potential took the relaxation's first steps, and DFT finished it. No distortion of lower symmetry was looked for, except any that an order of spins or orbitals brings, so the crystal may be unstable against one.", "The values with spin–orbit coupling rest on a further run, with no atom moved. All the others leave it out. In our tests on six compounds, our DFT code and VASP differed by 0.01 eV per atom on average in the coupling's effect on the formation energy.", "The hull is built from a list of measured and predicted phases of these elements, in the same method. Most of those were relaxed by a learned potential and then loosely by DFT, which in a few left the potential's cell as it was.", "Without spin–orbit coupling, which lowers free atoms of Tl, Pb, Bi and Po, the cohesive energy is too high.", "A label such as Tl1 counts that element's sites, in the structure's order.", "The formation energy is relative to bcc Cs, hcp Tl and solid Br₂.", "Our list of phases has no other structure of this formula, so none was compared.", "Without spin–orbit coupling, the gap in r²SCAN+rVV10 of a halide of Tl or Pb is typically about 10% too narrow.", "With spin–orbit coupling a gap in r²SCAN+rVV10 is usually too narrow, so it needn't be nearer the real one than the gap without."], "values": {"formation_energy_eV_per_atom": -1.181, "energy_above_hull_meV_per_atom": 49, "cohesive_energy_eV_per_atom": 2.9, "band_gap_eV": 2.85, "gap_is_direct": true, "least_direct_gap_eV": 2.85, "density_g_per_cm3": 5.74, "volume_Å3_per_atom": 38.57, "magnetic_order": "none", "formation_energy_with_spin_orbit_eV_per_atom": -1.116, "band_gap_with_spin_orbit_eV": 2.49, "least_direct_gap_with_spin_orbit_eV": 2.49, "dimensions_of_bonding": 3, "is_polar": false, "nearest_neighbours_Å": {"Tl–Br": 3.28, "Cs–Br": 3.48}, "neighbours": {"Cs": "6 Br (2 at 3.48 and 4 at 3.49 Å) [CsBr₆ octahedron, angles 86 to 94°]", "Tl1": "6 Br at 3.28 Å [TlBr₆ octahedron, angles 86 to 94°]", "Tl2": "6 Br at 3.38 Å [TlBr₆ octahedron, angles 87 to 93°]", "Br1": "4 Tl (2 at 3.28 and 2 at 3.38 Å) and 2 Cs at 3.49 Å", "Br2": "5 Tl (1 at 3.28 and 4 at 3.38 Å) and 1 Cs at 3.48 Å"}, "lowest_mixture_of_other_formulas": [{"formula": "TlBr", "space_group": "Pm-3m", "share_of_atoms": 0.75, "formation_energy_eV_per_atom": -0.954, "structure_is_from": "the Materials Project"}, {"formula": "CsBr", "space_group": "Pm-3m", "share_of_atoms": 0.25, "formation_energy_eV_per_atom": -2.06, "structure_is_from": "the Materials Project"}], "energy_above_that_mixture_meV_per_atom": 49}, "structure": {"cell": {"a": 9.566, "b": 13.51, "c": 4.775}, "sites": [["Cs", "2a", 0, 0, 0], ["Tl", "2b", 0.5, 0, 0], ["Tl", "4f", 0.25, 0.25, 0.5], ["Br", "4h", 0.2655, 0, 0.5], ["Br", "4i", 0, 0.2572, 0]], "relaxed_in": "r²SCAN+rVV10", "before_relaxation": {"source": "a calculated one from the Alexandria database", "space_group": "Cmmm", "cell": {"a": 9.731, "b": 13.807, "c": 4.905}, "sites": [["Cs", "2a", 0, 0, 0], ["Tl", "2b", 0.5, 0, 0], ["Tl", "4f", 0.25, 0.25, 0.5], ["Br", "4h", 0.2643, 0, 0.5], ["Br", "4i", 0, 0.2565, 0]]}}, "notes_on_the_results": {"notes": ["Through its 6 Br, Tl1 shares edges with 10 Tl. Through its 6 Br, Tl2 shares edges with 8 Tl, and corners with 6 Tl (Tl–Br–Tl 175 to 177°). That count leaves out Cs.", "The relaxed crystal is itself among the listed phases, one from Alexandria.", "No moments survive from a start with parallel spins.", "The band gap is direct, at the zone-boundary point k = (0, 1, 0.5). The valence bands are as high at Γ, to within 0.01 eV. Here k is in the reciprocal axes of the conventional cell."], "on_the_method": {"known_error": "On compounds with a large volume per atom in our tests, it missed measured formation enthalpies by 0.06 eV per atom and volumes by 1.7% on average. Its competing phases and elements may have used any of our builds. Put on one zero, their energies agreed within 0.13 meV per atom in nine of ten, but about one magnetic run in fifty ended in another state."}}, "run_times": {"relaxation_and_ground_state": ["The learned potential PET-MAD, first guess at the structure, which DFT may not use (8 atoms): 19 s on 4 vCPUs (AMD EPYC).", "Our DFT code, r²SCAN+rVV10 single point, 2 runs (8 atoms): 6 s (16 k-points) and 30 s (32 k-points, spin-polarised) on 4 vCPUs (Intel Xeon).", "Our DFT code, r²SCAN+rVV10 relaxation (8 atoms, 32 k-points, 6 steps): 19 s on 4 vCPUs (Intel Xeon).", "Our DFT code, r²SCAN+rVV10 relaxation (8 atoms, 120 k-points, 4 steps): 11 s on 16 vCPUs (Intel Xeon).", "Our DFT code, r²SCAN+rVV10 single point with band energies (8 atoms, 32 k-points, bands at 64 k-points): 11 s on 16 vCPUs (Intel Xeon).", "Our DFT code, r²SCAN+rVV10 single point with band energies (8 atoms, 32 k-points, bands at 21 k-points): 10 s on 4 vCPUs (Intel Xeon).", "Our DFT code, r²SCAN+rVV10+SOC single point with band energies, 2 runs (8 atoms, 16 k-points): 6 s (bands at 9 k-points) and 7 s (with a search for the band edges over many further k-points) on 16 vCPUs (Intel Xeon).", "Together these used 15 vCPU-minutes."]}}